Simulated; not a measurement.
{"formula": "BiCrSe2", "space_group": "R-3m", "property": "orbital make-up of the electronic states", "method": {"name": "r²SCAN+rVV10, with Löwdin's projections of the states", "program": "our DFT code", "known_error": "In our tests on 61 crystals, our DFT code and VASP agreed within 0.05 eV on a centre and 1 point on a share nine times in ten, but another choice of orbitals often changes a share by 10 to 60% of itself, and typically moves a centre by 0.1 eV, or by 0.3 for an early metal's d and 0.7 for a metal's p."}, "notes": ["Our DFT code projects the states on free atoms' orbitals, made orthogonal by Löwdin's method, and our own script averages over energy, so counts and shares are approximate.", "A shell's centre is the mean energy of the middle 80% of its filled states, over all its element's atoms, and its marks are the means around their 10% and 90% points. Its count includes its share of the bonds, so a formally empty shell has one too.", "Energies are from the Fermi level, and states are counted down to −17 eV. A shell may have gaps between its marks, so its centre is a mean and needn't be a level. Weight in a distant band can pull a mark far out, and the centre too.", "Densities of states are of both spins, and are converged to about 5%, except beside narrow peaks and in dips. Those at the Fermi level are averaged over about 0.1 eV, so beside a steep edge they take in its tail.", "The rest of the states lies in shells that aren't named, such as most elements' outer s, or in no orbital, as between the atoms. Most metals' empty p shells aren't projected on, so their neighbours' counts and shares take in part of that weight.", "These states are calculated without spin–orbit coupling, which would split Bi 6p and Se 4p.", "The remaining notes are on the crystal's structure and ground state.", "Without a U, r²SCAN+rVV10 can turn an insulating sulfide or selenide with moments into a metal, as r²SCAN did GaV₄S₈ in our tests, though most such metals had no gap in HSE06 either.", "r²SCAN+rVV10 can give a metal moments that are too large, or that the real one lacks, and can choose the wrong order."], "caution": "The crystal's structure or ground state is in some doubt; see the notes after the results.", "values": {"filled_shells": {"Bi 6s": {"electrons_per_atom": 1.9, "centre_eV": -10.86, "lower_mark_eV": -12.8, "upper_mark_eV": -6.7}, "Bi 6p": {"electrons_per_atom": 2.8, "centre_eV": -2.83, "lower_mark_eV": null, "upper_mark_eV": -0.7}, "Cr 3d": {"electrons_per_atom": 4.8, "centre_eV": -2.48, "lower_mark_eV": -5.2, "upper_mark_eV": -1.1}, "Se 4p": {"electrons_per_atom": 4.6, "centre_eV": -3.24, "lower_mark_eV": -5.2, "upper_mark_eV": -1.1}}, "states_at_the_fermi_level_per_eV_per_atom": 0.14, "mean_states_per_eV_per_atom_in_ranges_from_the_fermi_level": {"−1.5 to 0 eV": 0.53, "−0.3 to 0 eV": 0.21, "0 to 0.3 eV": 0.15, "0 to 1.5 eV": 0.38}, "shares_at_the_fermi_level_percent": {"Bi 6p": 76, "Se 4p": 10, "Cr 3d": 7, "Bi 6s": 4, "the rest": 4}, "states_at_the_fermi_level_per_eV_per_atom_of_its_element": {"Bi 6s": 0.024, "Bi 6p": 0.44, "Cr 3d": 0.039, "Se 4p": 0.028}}, "structure": {"cell": {"a": 3.628, "c": 25.661}, "sites": [["Bi", "3a", 0, 0, 0], ["Cr", "3b", 0, 0, 0.5], ["Se", "6c", 0, 0, 0.113]], "relaxed_in": "r²SCAN+rVV10", "starting_structure": "a calculated one from the Alexandria database"}, "ground_state": {"method": "r²SCAN+rVV10", "program": "our DFT code", "energy_above_hull_meV_per_atom": 16, "magnetic_order": "antiferromagnetic", "kind_of_order_is_decided_in_this_method": false}, "notes_on_the_results": {"notes": ["Part of Bi 6p lies far down, among the s bands, which pull its lower mark down to −7.4 eV, so that isn't given as a value.", "Within 1.5 eV of the Fermi level the density of states, per eV and atom and averaged over about 0.1 eV, is highest (1.00) at the lower end of that range. Within 1.5 eV of the Fermi level it is lowest (0.14) at the Fermi level.", "The remaining notes are on the crystal's structure and ground state.", "The magnetic order is undecided, since the lowest states are too close to rank with confidence.", "Spin–orbit coupling takes the ground state's density of states at the Fermi level from 0.14 to 0.19 per eV per atom."]}, "run_times": {"this_property": ["Our DFT code, r²SCAN+rVV10 single point with density of states (8 atoms, 11×11×11 k-mesh, 21×21×21 k-mesh for the density of states, spin-polarised): 79 s on 16 vCPUs (AMD EPYC)."]}}